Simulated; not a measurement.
{"formula": "CdIn2Te4", "space_group": "I-4", "property": "relaxed structure and ground state", "method": {"name": "revPBE", "program": "dft", "in_general": "The crystal is relaxed with density functional theory in a plane-wave PAW code, using revPBE, a GGA functional, with spin. DFT starts from a learned potential's guess (PET-MAD or PET-OMat) where that lies near the starting structure, and from the starting structure too where the guess goes far. A few collinear magnetic orders are tried wherever a moment survives, and the relaxation keeps the starting symmetry unless such an order lowers it. All this is at 0 K, for perfectly ordered crystals, without zero-point energy, spin–orbit coupling, a Hubbard U or long-range dispersion forces.", "caveats": ["Spin–orbit coupling, which is left out, may narrow this gap. In our tests on 257 tellurides, pooled over methods from PBE and r²SCAN to hybrids and G₀W₀, it took 0.2 eV off the gap in the median, and up to 0.6."]}, "structure": {"cell": {"a": 6.524, "c": 12.865}, "sites": [["Cd", "2a", 0, 0, 0], ["In", "2b", 0, 0, 0.5], ["In", "2c", 0, 0.5, 0.25], ["Te", "8g", 0.2308, 0.2638, 0.6347]], "relaxed_in": "revPBE", "starting_structure": "a measured one from the Crystallography Open Database", "before_relaxation": {"space_group": "I-4", "cell": {"a": 6.205, "c": 12.401}, "sites": [["Cd", "2a", 0, 0, 0], ["In", "2b", 0, 0, 0.5], ["In", "2c", 0, 0.5, 0.25], ["Te", "8g", 0.24, 0.26, 0.63]]}}, "values": {"volume_Å3_per_atom": 39.11, "density_g_per_cm3": 5.17, "formation_energy_eV_per_atom": -0.418, "band_gap_eV": 0.91, "least_direct_gap_eV": 0.91, "magnetic_order": "none"}, "measured": ["Measured at an unlisted temperature: a = 6.205 Å and c = 12.401 Å (Hahn et al., Zeitschrift für anorganische und allgemeine Chemie 279, 241, 1955; COD 1537379). The relaxed volume is 14.7% larger. In the measured cell, the relaxed fractional coordinates put every atom within 0.09 Å of its measured place."], "notes_on_the_results": {"notes": ["Relaxed CdIn₂Te₄: space group I-4, 7 atoms in the primitive cell, 39.11 Å³ per atom, 5.17 g/cm³", "Neighbours: Cd has 4 Te at 2.91 Å [CdTe₄ tetrahedron]. In1 has 4 Te at 2.87 Å [InTe₄ tetrahedron]. In2 has 4 Te at 2.87 Å [InTe₄ tetrahedron, angles 105 to 118°]. Te has 2 In at 2.87 Å and 1 Cd at 2.91 Å.", "Formation energy: −0.418 eV per atom, from hcp Cd (space group P6_3/mmc), tetragonal In (space group I4/mmm) and trigonal Te (space group P3_121).", "Magnetism: no moments survive from a start with parallel spins.", "Band gap (revPBE): 0.91 eV, direct, at Γ. Spin–orbit coupling, which is left out, may narrow this gap. In our tests on 257 tellurides, pooled over methods from PBE and r²SCAN to hybrids and G₀W₀, it took 0.2 eV off the gap in the median, and up to 0.6."]}, "run_times": {"this_calculation": ["revPBE single point, 2 runs (7 atoms): 10 s (36 k-points, spin-polarised) and 12 s (128 k-points) on 4 vCPUs (Intel Xeon).", "revPBE relaxation, 3 runs (7 atoms): from 16 s (36 k-points, 7 steps) to 19 s (128 k-points, 3 steps) on 4 vCPUs (Intel Xeon), summing to 54 s.", "revPBE single point with band energies, 2 runs (7 atoms, 75 k-points): 8 s (bands at 3 k-points) and 23 s (bands at 80 k-points) on 4 vCPUs (Intel Xeon).", "Together these used 7.1 vCPU-minutes."]}}